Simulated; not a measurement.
{"formula": "Hf2Co2Si", "space_group": "Cmmm", "property": "plasma frequency and Fermi velocity", "method": {"name": "r²SCAN", "program": "The DFT code and BoltzTraP2 26.3.1", "known_error": "In our tests on 28 metals, its plasma frequencies missed the measured ones by 13% in the median and were mostly too high, most of all in the magnets Fe and FeSn, at 1.7 and 2.6 times the measured."}, "notes": ["BoltzTraP2 interpolated the bands from 240 irreducible k-points. The sums over the Fermi surface are at 300 K, without spin–orbit coupling. The plasma frequency is Drude's, unscreened. All electrons are taken to have one mean free path λ, which isn't calculated. Correlations that make electrons heavier are left out.", "These are the figures of the magnetic order that is given, and can change much with that order.", "The remaining notes are on the crystal's structure and ground state.", "r²SCAN puts the magnetic metals Cr, Fe and Co too low in energy beside many of their compounds, so one that has been made can seem unstable, most of all where that element is among its competing phases.", "r²SCAN can give a metal moments that are too large, or that the real one lacks, and can choose the wrong order."], "values": {"plasma_frequency_eV": 2.95, "rms_fermi_velocity_1e5_m_per_s": 2.66, "resistivity_times_mean_free_path_1e-16_ohm_m2": 17.7, "lowest_plasma_frequency_eV": 2.29, "highest_plasma_frequency_eV": 3.34, "resistivity_times_mean_free_path_along_best_axis_1e-16_ohm_m2": 14.4, "resistivity_times_mean_free_path_along_worst_axis_1e-16_ohm_m2": 23.0}, "structure": {"cell": {"a": 3.987, "b": 12.352, "c": 3.162}, "sites": [["Hf", "4i", 0, 0.1384, 0], ["Co", "4j", 0, 0.3173, 0.5], ["Si", "2c", 0.5, 0, 0.5]], "relaxed_in": "r²SCAN", "starting_structure": "a guess, made by putting other elements into a structure that a learned potential had relaxed, and scaling its cell"}, "ground_state": {"method": "r²SCAN", "program": "dft", "energy_above_hull_meV_per_atom": 261, "magnetic_order": "antiferromagnetic"}, "notes_on_the_results": {"notes": ["The plasma frequency is 3.34 eV along c, 3.10 along a and 2.29 along b, with a root mean square of 2.95. On their own k-mesh, these sums have 0.73 states per eV and atom at the Fermi level.", "The resistivity times λ is 14.4 × 10⁻¹⁶ Ω m² along c, 17.8 along a and 23.0 along b, with a harmonic mean of 17.7."]}, "run_times": {"this_property": ["r²SCAN single point with band energies, 3 runs (10 atoms, 576 k-points, spin-polarised): from 18 s (bands at 100 k-points) to 40 s (bands at 320 k-points) on 16 vCPUs (AMD EPYC), summing to 85 s.", "BoltzTraP2, band interpolation and Boltzmann transport, 2 runs (10 atoms, 14 bands): 6 s (100 irreducible k-points) and 6 s (240 irreducible k-points) on 4 vCPUs (AMD EPYC).", "Together these used 23 vCPU-minutes."]}}